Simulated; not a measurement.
{"property": "core-level binding energies and their shifts (XPS)", "surface": "dried amorphous SiO₂, with strained, exposed Si and 1.4 free OH per nm²", "species": "SiMe3(OMe) (methoxytrimethylsilane), adsorbed whole. Its O is bonded to 1 Si of the surface.", "structure_from": "r²SCAN+rVV10 in our DFT code relaxed it, after a search with a learned potential. It's the lowest structure found in which the adsorbate stays whole, and its reactions, which may lead lower, weren't searched for.", "series": ["Core levels after adsorption of trimethylsilyl compounds, Me3SiX, on dried amorphous SiO₂, with strained, exposed Si and 1.4 free OH per nm², changing the group X", "Core levels after adsorption of SiMe3(OMe) on amorphous SiO₂, changing how the surface is ended"], "slab": "The slab was cut from a glass that the learned potential PET-MAD-S 1.6 quenched from the melt, and that r²SCAN+rVV10 relaxed to zero stress. Its lower part is held, and the cut bonds there are capped with H or OH. That potential chose which silanols to condense, and annealed the top, and r²SCAN+rVV10 then chose among several forms. Here its cell has 59 O, 30 Si, 20 H and 4 C in all, on 1.45 nm², which makes 0.69 of the added species per nm². This is one patch of 1.5 nm² of one glass, whose sites differ from each other and from other patches'. It has strained small rings, and hollows about 5 Å deep. Its two silanols are a vicinal pair, with no hydrogen bond. One top Si is strongly flattened, and may be unusually reactive. The clean face is metastable, as a rearranged form of a slab of 95 atoms lies about 2.4 eV lower in r²SCAN+rVV10.", "definition": "A binding energy is the energy that takes one electron out of that atom's core shell, with the other electrons relaxed and the nuclei held, as in the main line of an X-ray photoelectron spectrum (XPS). It counts from the clean face's vacuum level, with the substrate's own lines held where they are on the clean face, as spectra are aligned in practice. A measured spectrum counts from the sample's Fermi level, and so lies several eV lower, so it's the distances between the lines here, the substrate's included, that compare with one. A shift is this line less the other, so that a positive one is a higher binding energy. Its initial-state part is the change in the depth of the shell's Kohn–Sham level without a hole, and its final-state part is the rest, which is negative where the hole is better screened. Satellites, multiplets and vibrations are left out.", "method": "Plane-wave PAW DFT in VASP 6.6.1, in r²SCAN, HSE06 and PBEsol, all on that one structure, with a cutoff of 450 eV, real-space projectors, Gaussian smearing of 0.05 eV, the Γ point, and the Coulomb kernel cut off across the vacuum. The PAW files are O, Si_GW, H and C. Each energy is the difference of two self-consistent total energies, with and without the hole (ΔSCF). The hole is spherical and has no spin, and the rest of the core is frozen. The runs have no spin. The electron leaves the slab. Our own classical correction turns the thin slab, with a hole in every cell, into a thick solid with one hole. It treats the hole as a charge in a layered dielectric (after Komsa and Pasquarello, Phys. Rev. Lett. 110, 095505, 2013), whose permittivity is the slab's own answer to a field in r²SCAN. With a hole the bands' fillings are held, with few or no empty bands, so VASP's warnings of too few bands and of their order are expected. The energy is minimised until a step gains under 3 meV, or for at most 16 steps (twice, if those still gain over 30), in PBEsol from the ground state's orbitals, and then in each other functional from the last one's. That aims at the state which grows out of the ground state, though where the hole pulls an empty level down, electrons can drift into it. Charges are Bader's, from critic2, and count the hole's own. They're only a rough guide to a shift, since a hole makes its atom's basin swell, and the border between two atoms of one element moves easily. So a species' gain of Bader electrons overstates what the hole draws from the slab, most of all where its atom is bonded to the surface. A bond here is a distance within about 0.4 Å of the sum of two covalent radii.", "scale": "The calculation gives only differences, so each functional is made to match one measured line of each element, which no shift depends on: Si 2p3/2 at 107.1 eV in SiH4 gas (our estimate from the 107.3 eV that Ozaki et al., 2016 give for Si 2p, which we take for the doublet's centre); O 1s at 539.9 eV in H2O gas (as given by Ozaki et al., 2016); C 1s at 290.84 eV in CH4 gas (as given by Wang and Chong, 2025).", "known_errors": "Our lab check was on OH, water and small molecules on oxides, half of them on TiO₂. r²SCAN missed 14 measured shifts between two lines of one element in one sample by 0.30 eV on average, or 11% of their mean size (HSE06 by 0.31 eV and PBEsol by 0.29 eV), and by 1.1 at most, and had the right sign in 14 of the 14 of 0.2 eV or more. It missed 4 distances between lines of unlike elements by 0.34 eV on average, or 0.16% (HSE06 by 0.26 eV and PBEsol by 0.53 eV), and by 0.5 at most. That met our own marks. It had no case like this one, with such a species on this sort of substrate, so these values' errors may be larger. On the molecules by which we chose the PAW files, r²SCAN's shifts differed on average from those of all-electron PySCF, whose whole core relaxes, by 0.18 eV for Si (7%; 6 molecules; 0.11 eV in the final-state part alone), 0.03 eV for O (2%; 8 molecules; 0.05 eV in the final-state part alone) and 0.05 eV for C (1%; 10 molecules; 0.03 eV in the final-state part alone). In tests on a few insulators and semiconductors, a line moved by 0.03 eV on average and 0.16 at most with the holes twice as far apart, at the same coverage (21 holes, in PBEsol); by 0.03 eV on average and 0.10 at most with a thicker slab (9 holes, in PBEsol); by 0.01 eV on average and 0.08 at most with a finer k-mesh (15 holes, in PBEsol); by 0.03 eV on average and 0.13 at most with a cutoff of 600 eV and exact projectors (9 holes, in r²SCAN). Between our thin slabs of one compound, the distance of the substrate's own lines from each other varies by up to about 0.4 eV (0.7 in SrTiO₃). No shift of a surface species from a free molecule was checked against measurements, and such a one also has the error of the face's vacuum level. The lines are for this coverage, and include the field of the species in the other cells. In three PBEsol tests outside metals, a quarter of the coverage moved a line by 0.14 to 0.37 eV, or 14 to 27% of the species' change to the vacuum level. A line also depends on its structure: bonds 0.02 Å shorter moved one molecule's Hf 4f by 0.22 eV.", "substrate": {"about": "Its own lines are of a hole on one atom near the clean slab's middle, which is only 5 Å under its outermost atoms, moved by their initial-state shifts to the mean of that element's atoms there.", "binding_energy_eV": {"Si 2p3/2": {"r²SCAN": 108.81, "HSE06": 108.85, "PBEsol": 108.57}, "O 1s": {"r²SCAN": 538.17, "HSE06": 538.16, "PBEsol": 538.18}}, "standard_deviation_of_those_atoms'_levels_in_r²SCAN_eV": {"Si": 0.18, "O": 0.16}, "electronic_permittivity_in_the_slab's_middle_in_r²SCAN": 2.3, "change_of_the_vacuum_level_from_the_clean_face's_in_r²SCAN_eV": -1.22}, "lines": [{"line": "Si 2p3/2", "atom": "Si1", "which_is": "Si in SiMe3(OMe), bonded to O and 3 C", "atoms_like_it_with_itself": 1, "bond_lengths_ang": {"O": [1.75], "C": [1.85, 1.85, 1.86]}, "height_over_the_clean_face's_outermost_heavy_atom_ang": 1.1, "binding_energy_eV": {"r²SCAN": 107.83, "HSE06": 107.88, "PBEsol": 107.75}, "shifts": [{"from": "the substrate's own line", "eV": {"r²SCAN": -0.98, "HSE06": -0.97, "PBEsol": -0.82}, "initial-state_part_in_r²SCAN_eV": -0.71, "final-state_part_in_r²SCAN_eV": -0.27}, {"from": "free SiMe3(OMe)'s Si bonded to O and 3 C", "eV": {"r²SCAN": 1.52, "HSE06": 1.54, "PBEsol": 1.45}, "initial-state_part_in_r²SCAN_eV": 2.23, "final-state_part_in_r²SCAN_eV": -0.71}], "in_r²SCAN": {"bader_charge_without_and_with_the_hole_e": [2.87, 2.07], "species'_gain_of_bader_electrons_with_the_hole": 0.09, "correction_for_the_hole's_images_already_included_eV": 2.45}}, {"line": "O 1s", "atom": "O2", "which_is": "O in SiMe3(OMe), bonded to C and Si, and to Si of the surface", "atoms_like_it_with_itself": 1, "bond_lengths_ang": {"C": [1.47], "Si": [1.75], "surface Si": [1.81]}, "height_over_the_clean_face's_outermost_heavy_atom_ang": 0.1, "binding_energy_eV": {"r²SCAN": 540.06, "HSE06": 540.05, "PBEsol": 540.07}, "shifts": [{"from": "the substrate's own line", "eV": {"r²SCAN": 1.89, "HSE06": 1.89, "PBEsol": 1.9}, "initial-state_part_in_r²SCAN_eV": 2.11, "final-state_part_in_r²SCAN_eV": -0.22}, {"from": "free SiMe3(OMe)'s O bonded to C and Si", "eV": {"r²SCAN": 2.48, "HSE06": 2.5, "PBEsol": 2.39}, "initial-state_part_in_r²SCAN_eV": 3.46, "final-state_part_in_r²SCAN_eV": -0.98}], "in_r²SCAN": {"bader_charge_without_and_with_the_hole_e": [-1.44, -0.85], "species'_gain_of_bader_electrons_with_the_hole": 0.13, "correction_for_the_hole's_images_already_included_eV": 2.36}}, {"line": "C 1s", "atom": "C3", "which_is": "C in SiMe3(OMe), bonded to 3 H and Si", "atoms_like_it_with_itself": 3, "bond_lengths_ang": {"H": [1.09, 1.09, 1.09], "Si": [1.85]}, "height_over_the_clean_face's_outermost_heavy_atom_ang": 1.2, "binding_energy_eV": {"r²SCAN": 290.66, "HSE06": 290.7, "PBEsol": 290.65}, "shifts": [{"from": "free SiMe3(OMe)'s C bonded to 3 H and Si", "eV": {"r²SCAN": 0.85, "HSE06": 0.87, "PBEsol": 0.79}, "initial-state_part_in_r²SCAN_eV": 1.59, "final-state_part_in_r²SCAN_eV": -0.74}], "in_r²SCAN": {"bader_charge_without_and_with_the_hole_e": [-0.77, -1.42], "species'_gain_of_bader_electrons_with_the_hole": 0.07, "range_of_the_like_atoms'_initial-state_shifts_from_this_one_eV": [-0.12, 0.11], "correction_for_the_hole's_images_already_included_eV": 2.44}}, {"line": "C 1s", "atom": "C4", "which_is": "C in SiMe3(OMe), bonded to 3 H and O", "atoms_like_it_with_itself": 1, "bond_lengths_ang": {"H": [1.08, 1.09, 1.09], "O": [1.47]}, "height_over_the_clean_face's_outermost_heavy_atom_ang": 0.7, "binding_energy_eV": {"r²SCAN": 293.2, "HSE06": 293.26, "PBEsol": 293.05}, "shifts": [{"from": "free SiMe3(OMe)'s C bonded to 3 H and O", "eV": {"r²SCAN": 1.06, "HSE06": 1.11, "PBEsol": 0.98}, "initial-state_part_in_r²SCAN_eV": 1.88, "final-state_part_in_r²SCAN_eV": -0.82}], "in_r²SCAN": {"bader_charge_without_and_with_the_hole_e": [0.42, -0.6], "species'_gain_of_bader_electrons_with_the_hole": 0.1, "correction_for_the_hole's_images_already_included_eV": 2.39}}, {"line": "Si 2p3/2", "atom": "Si5", "which_is": "surface Si bonded to 4 O, and to O of the species", "atoms_like_it_with_itself": 1, "bond_lengths_ang": {"O": [1.7, 1.71, 1.74, 1.74], "species O": [1.81]}, "height_over_the_clean_face's_outermost_heavy_atom_ang": -1.5, "binding_energy_eV": {"r²SCAN": 109.44, "HSE06": 109.51, "PBEsol": 109.15}, "shifts": [{"from": "the substrate's own line", "eV": {"r²SCAN": 0.63, "HSE06": 0.66, "PBEsol": 0.58}, "initial-state_part_in_r²SCAN_eV": 0.88, "final-state_part_in_r²SCAN_eV": -0.25}], "in_r²SCAN": {"bader_charge_without_and_with_the_hole_e": [3.23, 3.35], "correction_for_the_hole's_images_already_included_eV": 2.21}}], "agreement_of_the_functionals": {"shifts_whose_sign_they_agree_on": 7, "shifts_whose_sign_they_disagree_on": 0, "their_mean_span": "0.09 eV, or 7% of the shifts' mean size"}, "clean_face's_top_atoms'_binding_energies_in_r²SCAN_eV": ["O bonded to H and Si, 0.3 Å deep: 538.64", "Si bonded to 4 O, 1.1 Å deep: 109.34", "O bonded to 2 Si, 1.6 Å deep: 537.91"], "structure": {"about": "In Å, with z along the outward normal. The atoms with lines are numbered, and the rest of the species and the slab's nearest atoms follow.", "cell_ang": [[12.048, 0.0, 0.0], [-0.184, 12.041, 0.0], [0.0, 0.0, 24.0]], "atoms": ["Si1 0.00 0.00 0.00", "O2 -0.21 1.44 -0.98", "C3 1.83 -0.31 0.04", "C4 0.32 2.68 -0.41", "Si5 -0.94 1.55 -2.63", "H 2.27 -0.16 -0.95", "H 2.03 -1.34 0.33", "H 2.35 0.34 0.74", "C -0.67 0.49 1.66", "H -1.72 0.79 1.58", "H -0.63 -0.37 2.33", "H -0.12 1.30 2.14", "C -1.00 -1.41 -0.67", "H -0.65 -1.71 -1.66", "H -2.05 -1.13 -0.73", "H -0.88 -2.25 0.02", "H -0.47 3.17 0.16", "H 0.65 3.31 -1.23", "H 1.16 2.42 0.23", "O 0.10 2.51 -3.56", "O -1.69 3.01 -2.15", "O 0.00 0.16 -3.09", "O -2.46 0.70 -2.48", "H -2.65 -3.30 -1.48", "O 4.34 -1.47 -2.13", "O -2.27 2.01 -5.00", "O 1.95 -3.24 -1.65", "O 2.12 -1.51 -3.51", "Si 3.08 -2.45 -2.61", "O 1.86 -5.85 -1.15", "Si -3.03 3.81 -2.44", "Si 0.14 3.26 -4.98", "Si -4.06 1.08 -2.70", "O -2.89 -4.23 -1.42", "Si 1.18 -0.31 -4.11", "O -0.39 -4.90 -1.91", "O -2.09 -0.61 -4.92", "O -4.21 2.64 -2.15", "Si -3.04 0.62 -5.31", "Si 1.21 -4.68 -2.09", "H 2.78 -5.74 -0.93"]}, "run_times": ["the ground state of a slab in VASP, in PBEsol and then r²SCAN and then HSE06, with its answer to a field (113 atoms): 892 s on 16 vCPUs (AMD EPYC).", "a core hole of a slab in VASP, in PBEsol and then r²SCAN and then HSE06, 5 runs (113 atoms): 470 to 1,044 s each on 16 vCPUs (AMD EPYC, Intel Xeon)."]}